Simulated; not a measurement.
{"material": "amorphous SiO₂/largely crystalline HfO₂ with an oxide layer of 75% Be and 25% Th", "family": "dipole layers between amorphous silica and largely crystalline hafnia", "design": {"dopant": "Be", "codopant": "Th", "share": 25}, "added_cations_1e14_per_cm2": {"Be": 5.44, "Th": 1.81}, "method": "Learned potentials made this structure. NEP89 quenched the two films, and PET-MAD relaxed them, and then, with every mass set to 25 u, melted the middle of the stack at 5000 K, held it at 3200 K for 4.5 ps, cooled it to 1400 K in 9 ps and then to 100 K, and relaxed it. r²SCAN at 500 eV (PAW, Γ point, dipole correction) then relaxed it for up to 12 steps, towards 0.12 eV/Å. Atoms tagged 0 stayed where the potentials put them, and those tagged 2 moved as one body. The undoped stacks' and crystalline oxides' values were calculated beforehand in the DFT code, with the same PAW files. A threshold shift is the vacuum step of a blank, which is the same stack with a layer of HfO₂, less this stack's.", "check_against_measurements": "This method missed its check: for six elements, differences between mean shifts were 0.32 V off, where 0.25 was allowed and predicting no change gives 0.44. That supports a large change's direction, and not its size. The other quantities are unchecked. No measured shift was compared for Be. No measured shift was compared for Th.", "limits": "There is no silicon channel, gate metal or fixed charge, and the layer was put at the interface by hand. The potentials have no explicit long-range electrostatics. PET-MAD's energies favour large dipoles more than r²SCAN's do, so it probably exaggerates differences between layers. The slab's free faces can set its gap. The melt's height is fixed by an assumed volume for each oxide, which the added thickness mostly repeats.", "note": "This is one small glass. Its step scatters from glass to glass by 0.6 to 1.2 V, depending on the layer, so only the mean of many is a prediction. A state's shares are as the DFT code divides it among the atoms, and another division would give other shares.", "zero_of_the_shifts": "The blank only adds HfO₂ to HfO₂, which should shift nothing, yet its vacuum step lies 0.26 ± 0.05 V from that of the stack with no layer, for an unknown cause. So the zero of these shifts is unsure by about that much, and those from the blank were mostly more negative than the measured ones. This layer's mean shift is negative from the blank and positive from the stack with no layer, so the calculation doesn't show which way it moves a threshold.", "threshold_shift_of_all_cells_V": {"mean": -0.109, "standard_error": 0.065, "cells": 127, "mean_from_the_stack_with_no_layer": 0.157}, "r2SCAN": {"vacuum_step_hafnia_less_silica_eV": -1.098, "slab_gap_eV": 4.421, "highest_filled_state_shares": {"Si": 0.02, "O": 0.94, "Hf": 0.02, "Be": 0.02, "Th": 0.01}, "lowest_empty_state_shares": {"Si": 0.0, "O": 0.41, "Hf": 0.59, "Be": 0.0, "Th": 0.0}, "threshold_shift_V": -0.508, "largest_force_left_eV_per_angstrom": 0.227, "dopants": {"Be": {"effective_coordination_number": 3.08, "oxygen_bond_angstrom": 1.558, "share_of_its_oxygens_on_Si": 0.62, "share_of_its_oxygens_on_Hf": 0.5}, "Th": {"effective_coordination_number": 4.55, "oxygen_bond_angstrom": 2.258, "share_of_its_oxygens_on_Si": 0.55, "share_of_its_oxygens_on_Hf": 0.55}}, "Si_O_Si_bridges": 39, "oxygens_on_one_Si": 18, "O_O_bonds": 0}, "structure_from_the_learned_potentials": {"cell_angstrom": [10.5, 10.5, 28.0], "elements": "Si Si O O Si O O Si O Si Si Si O O O O Si Si O O O O Si O O O O O Si O Si O O O O O Si O Si O Si O O O O O O O O O Si O Si Si Si Si O Si O O O O O Si Si O O O O O O Si O Hf O Hf O O O O O O O O O Hf O Hf Hf O O O O O O Hf Hf O Hf Hf O O O O O O Hf Hf O Hf Hf Hf O O Hf O Hf O O Hf O Hf O O Hf Hf O Hf O O O O O O Hf O O O O Hf O Hf O O O Be O Be Be O Th Be O O O O Th Be O O Be O", "tags": "011000010001101000101101010110100101011010111000000101110001111011010101222121111121211212211212111121122221112122212222222212112221112211221111111111111111111111", "positions_angstrom": [[4.136, 7.156, 6.242], [9.502, 8.813, 15.529], [7.24, 9.017, 17.481], [8.192, 3.64, 8.561], [0.783, 10.255, 5.894], [3.46, 0.611, 8.927], [5.888, 6.121, 8.461], [8.839, 5.523, 12.476], [10.328, 5.417, 7.839], [1.398, 2.364, 6.388], [1.23, 7.497, 5.814], [6.192, 6.395, 14.031], [0.995, 8.498, 11.91], [1.045, 3.868, 5.964], [2.431, 3.023, 10.332], [9.166, 0.664, 8.76], [3.33, 0.616, 7.319], [4.938, 7.411, 8.858], [4.801, 5.472, 14.096], [4.761, 0.127, 6.78], [0.407, 8.534, 14.747], [4.581, 7.342, 19.117], [5.347, 4.935, 7.439], [4.814, 1.879, 17.44], [4.253, 4.158, 8.348], [5.466, 0.032, 10.899], [7.31, 9.97, 6.996], [1.12, 6.459, 10.026], [0.159, 7.497, 10.954], [4.71, 5.647, 6.123], [8.534, 3.431, 10.115], [0.608, 2.029, 7.769], [0.932, 1.259, 5.259], [0.901, 0.871, 10.266], [3.703, 7.352, 7.801], [7.502, 2.337, 10.595], [5.804, 9.42, 7.064], [4.876, 2.392, 10.151], [1.549, 2.046, 14.371], [8.168, 1.87, 6.614], [10.433, 1.586, 9.18], [9.794, 10.191, 6.491], [9.889, 4.843, 13.549], [8.568, 9.888, 14.799], [4.128, 4.945, 10.845], [0.265, 6.257, 5.37], [1.03, 7.616, 7.443], [5.348, 8.243, 5.996], [2.071, 10.156, 6.913], [5.714, 8.797, 8.568], [7.937, 3.423, 6.987], [10.054, 2.89, 10.064], [8.584, 0.428, 7.238], [1.843, 1.781, 11.239], [3.892, 3.712, 9.902], [0.837, 4.914, 14.313], [6.418, 3.913, 6.81], [10.377, 4.962, 6.277], [2.784, 7.264, 5.386], [4.442, 7.588, 10.359], [1.258, 2.091, 12.736], [9.555, 6.876, 11.986], [5.212, 0.481, 13.647], [0.256, 6.779, 8.608], [4.256, 0.891, 10.264], [4.725, 9.276, 17.297], [2.973, 2.084, 6.69], [9.813, 7.816, 9.512], [0.846, 8.879, 5.043], [0.873, 3.439, 15.102], [8.918, 4.305, 6.032], [4.716, 1.991, 14.13], [3.538, 0.305, 22.893], [10.158, 7.303, 21.429], [6.024, 2.054, 21.129], [8.464, 5.409, 18.865], [6.022, 5.553, 21.136], [4.614, 4.554, 16.877], [7.44, 0.323, 19.274], [7.449, 3.686, 18.868], [5.937, 7.867, 13.445], [4.338, 3.791, 19.35], [0.773, 9.052, 21.137], [0.782, 6.005, 15.56], [0.77, 5.554, 21.142], [2.146, 7.899, 16.028], [10.047, 3.728, 19.258], [2.245, 2.054, 22.521], [6.052, 0.264, 17.821], [8.787, 3.802, 22.898], [8.747, 2.059, 20.933], [8.905, 7.375, 15.863], [10.02, 0.288, 19.2], [3.5, 2.06, 20.937], [7.47, 1.454, 16.992], [10.158, 3.803, 21.426], [3.456, 1.98, 18.877], [5.021, 2.814, 12.755], [0.543, 3.846, 17.484], [8.51, 2.058, 18.808], [6.023, 9.052, 21.134], [9.92, 9.508, 17.006], [3.89, 6.83, 16.367], [3.499, 9.051, 20.94], [3.536, 3.803, 22.895], [8.745, 5.552, 20.941], [2.244, 5.552, 22.526], [3.249, 9.083, 18.734], [6.321, 6.403, 15.66], [8.795, 9.143, 18.806], [2.244, 9.052, 22.524], [0.866, 0.517, 17.497], [8.787, 0.306, 22.888], [8.785, 7.303, 22.899], [7.493, 9.052, 22.522], [6.911, 6.458, 18.463], [10.161, 0.304, 21.42], [6.345, 3.802, 22.947], [3.495, 5.552, 20.939], [7.495, 2.054, 22.518], [3.535, 7.302, 22.894], [4.911, 0.304, 21.423], [6.348, 0.305, 22.947], [1.095, 3.802, 22.953], [3.697, 5.511, 18.53], [7.493, 5.552, 22.524], [2.155, 4.991, 13.486], [6.382, 1.624, 11.987], [1.098, 0.304, 22.947], [1.095, 7.305, 22.957], [6.345, 7.304, 22.95], [2.115, 7.608, 18.073], [4.681, 0.304, 19.359], [9.893, 2.082, 17.223], [4.907, 3.803, 21.422], [8.747, 9.049, 20.939], [1.896, 4.952, 18.275], [1.94, 2.313, 17.561], [0.773, 2.055, 21.134], [4.908, 7.301, 21.423], [5.672, 2.649, 15.234], [5.868, 7.553, 17.265], [9.544, 7.32, 19.233], [2.225, 9.734, 16.757], [3.14, 1.992, 14.594], [3.498, 5.625, 13.24], [2.7, 8.714, 14.128], [5.127, 3.121, 16.575], [4.715, 5.6, 15.72], [8.534, 4.678, 11.137], [4.291, 8.975, 12.565], [1.26, 8.629, 13.437], [9.422, 5.059, 17.057], [3.452, 6.896, 12.426], [7.895, 1.784, 13.211], [2.153, 0.286, 19.074], [8.678, 1.544, 15.127], [3.81, 6.385, 11.061], [7.45, 5.718, 13.276], [0.641, 0.963, 15.143], [9.771, 6.203, 16.118], [3.13, 0.755, 11.471]]}, "structure_after_r2SCAN": {"cell_angstrom": [10.5, 10.5, 28.0], "elements": "Si Si O O Si O O Si O Si Si Si O O O O Si Si O O O O Si O O O O O Si O Si O O O O O Si O Si O Si O O O O O O O O O Si O Si Si Si Si O Si O O O O O Si Si O O O O O O Si O Hf O Hf O O O O O O O O O Hf O Hf Hf O O O O O O Hf Hf O Hf Hf O O O O O O Hf Hf O Hf Hf Hf O O Hf O Hf O O Hf O Hf O O Hf Hf O Hf O O O O O O Hf O O O O Hf O Hf O O O Be O Be Be O Th Be O O O O Th Be O O Be O", "tags": "011000010001101000101101010110100101011010111000000101110001111011010101222121111121211212211212111121122221112122212222222212112221112211221111111111111111111111", "positions_angstrom": [[4.136, 7.156, 6.242], [9.566, 8.303, 15.184], [7.112, 8.645, 16.99], [8.192, 3.64, 8.561], [0.783, 10.255, 5.894], [3.46, 0.611, 8.927], [5.888, 6.121, 8.461], [9.165, 5.514, 12.339], [10.328, 5.417, 7.839], [1.398, 2.364, 6.388], [1.23, 7.497, 5.814], [6.464, 6.03, 13.896], [1.172, 8.595, 11.762], [1.045, 3.868, 5.964], [2.484, 2.902, 10.318], [9.166, 0.664, 8.76], [3.33, 0.616, 7.319], [4.938, 7.411, 8.858], [5.143, 5.047, 13.786], [4.761, 0.127, 6.78], [0.53, 8.094, 14.497], [4.633, 6.82, 18.892], [5.347, 4.935, 7.439], [4.75, 1.494, 17.215], [4.253, 4.158, 8.348], [5.586, -0.012, 10.831], [7.31, 9.97, 6.996], [1.182, 6.474, 9.984], [0.278, 7.56, 10.916], [4.71, 5.647, 6.123], [8.626, 3.582, 10.092], [0.608, 2.029, 7.769], [0.932, 1.259, 5.259], [0.943, 0.772, 10.174], [3.703, 7.352, 7.801], [7.437, 2.841, 10.813], [5.804, 9.42, 7.064], [4.936, 2.325, 10.079], [1.563, 1.66, 14.254], [8.168, 1.87, 6.614], [10.45, 1.549, 9.172], [9.794, 10.191, 6.491], [10.283, 4.673, 13.188], [8.638, 9.252, 14.298], [4.121, 4.835, 10.902], [0.265, 6.257, 5.37], [1.03, 7.616, 7.443], [5.348, 8.243, 5.996], [2.071, 10.156, 6.913], [5.714, 8.797, 8.568], [7.937, 3.423, 6.987], [10.037, 2.8, 10.096], [8.584, 0.428, 7.238], [1.917, 1.606, 11.172], [3.925, 3.629, 9.891], [1.108, 4.532, 14.118], [6.418, 3.913, 6.81], [10.377, 4.962, 6.277], [2.784, 7.264, 5.386], [4.425, 7.507, 10.359], [1.277, 1.844, 12.644], [9.774, 6.973, 12.063], [5.35, 0.211, 13.723], [0.256, 6.779, 8.608], [4.329, 0.812, 10.24], [4.599, 8.778, 17.048], [2.973, 2.084, 6.69], [9.849, 7.831, 9.518], [0.846, 8.879, 5.043], [0.908, 3.074, 14.942], [8.918, 4.305, 6.032], [4.723, 1.696, 14.092], [3.441, -0.225, 22.616], [10.06, 6.773, 21.152], [5.927, 1.524, 20.852], [8.472, 4.982, 18.577], [5.924, 5.023, 20.859], [4.604, 4.355, 16.746], [7.301, -0.203, 18.971], [7.378, 3.313, 18.465], [6.157, 7.523, 13.378], [4.3, 3.258, 19.104], [0.675, 8.522, 20.86], [0.984, 5.616, 15.37], [0.673, 5.024, 20.865], [2.296, 7.388, 15.653], [9.912, 3.207, 19.011], [2.148, 1.524, 22.244], [5.935, -0.195, 17.519], [8.689, 3.272, 22.621], [8.65, 1.529, 20.656], [9.053, 6.864, 15.603], [9.868, -0.323, 18.939], [3.403, 1.53, 20.66], [7.359, 1.013, 16.728], [10.06, 3.273, 21.149], [3.355, 1.486, 18.615], [4.942, 2.481, 12.681], [0.494, 3.277, 17.266], [8.357, 1.591, 18.534], [5.925, 8.522, 20.857], [9.724, 9.125, 16.648], [4.106, 6.591, 15.651], [3.401, 8.521, 20.663], [3.438, 3.273, 22.618], [8.647, 5.022, 20.664], [2.146, 5.022, 22.249], [3.169, 8.555, 18.485], [6.519, 5.902, 15.54], [8.604, 8.502, 18.481], [2.146, 8.522, 22.247], [0.741, -0.036, 17.354], [8.689, -0.224, 22.611], [8.688, 6.773, 22.622], [7.396, 8.522, 22.245], [7.244, 6.52, 18.36], [10.064, -0.226, 21.144], [6.248, 3.272, 22.67], [3.398, 5.022, 20.662], [7.397, 1.524, 22.241], [3.438, 6.772, 22.617], [4.813, -0.226, 21.146], [6.25, -0.225, 22.67], [0.998, 3.272, 22.676], [3.549, 5.043, 18.436], [7.395, 5.022, 22.247], [2.534, 4.484, 13.482], [6.478, 1.587, 11.883], [1.0, -0.226, 22.67], [0.998, 6.775, 22.68], [6.247, 6.774, 22.673], [2.414, 6.791, 17.703], [4.56, -0.216, 19.066], [9.792, 1.569, 17.02], [4.81, 3.273, 21.145], [8.65, 8.519, 20.662], [1.833, 4.21, 18.239], [1.849, 1.714, 17.277], [0.676, 1.525, 20.857], [4.81, 6.771, 21.146], [5.6, 2.52, 15.135], [5.823, 7.103, 17.034], [9.706, 6.849, 18.986], [2.001, 9.036, 16.734], [3.141, 1.548, 14.514], [3.792, 5.219, 12.995], [2.793, 8.717, 14.006], [5.114, 2.859, 16.517], [4.876, 5.214, 15.408], [8.918, 4.961, 10.85], [4.508, 8.744, 12.636], [1.392, 8.598, 13.294], [9.521, 4.633, 16.823], [3.531, 6.678, 12.498], [7.994, 1.45, 13.06], [2.06, -0.238, 18.886], [8.688, 0.831, 14.944], [3.8, 6.303, 11.069], [7.793, 5.45, 13.177], [0.639, 0.534, 14.935], [9.958, 5.744, 15.896], [3.205, 0.604, 11.419]]}, "run_times": ["melt and quench of 2 cells with the learned potential PET-MAD, 64 runs (162 atoms): 2,350 to 7,315 s each on 4 vCPUs (AMD EPYC, Intel Xeon).", "r²SCAN relaxation, 128 runs (162 atoms): 141 to 1,270 s each on 16 vCPUs (AMD EPYC, Intel Xeon).", "HSE06 single point, 4 runs (162 atoms): 645 to 1,052 s each on 16 vCPUs (AMD EPYC, Intel Xeon)."]}